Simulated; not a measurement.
{"formula": "Sr6CaSn(BO3)6", "space_group": "R-3", "property": "Raman spectrum", "method": {"name": "harmonic modes at Γ, from force constants, Born charges and Raman tensors by perturbation theory in r²SCAN, with Placzek's formula for a powder's areas at 532 nm and 300 K, off resonance", "program": "The DFT code, with our own scripts for the modes, their symmetries and their areas", "known_error": "In our tests on 40 insulators, half of 110 measured Raman lines were met within 1.4%, and nine in ten within 7%; the line of largest area was the one that is measured strongest in 8 of 10 crystals (whose spectra we took from memory), and no efficiency was set against a measured one."}, "notes": ["Strongest means of largest area. Widths aren't calculated, and a narrow line may stand taller.", "Only a few kinds of bond are examined in naming a mode's motion, so it may also stretch others.", "The values leave out spin–orbit coupling.", "The remaining notes are on the crystal's structure and ground state.", "The gap in r²SCAN is typically 20 to 30% too narrow, by our tests."], "caution": "Some of these results are doubtful; see the notes after them.", "structure": {"cell": {"a": 12.309, "c": 9.203}, "sites": [["Sr", "18f", 0.034, 0.466, 0.3078], ["Ca", "3a", 0, 0, 0], ["Sn", "3b", 0, 0, 0.5], ["B", "18f", 0.0575, 0.1929, 0.2402], ["O", "18f", 0.0091, 0.2636, 0.188], ["O", "18f", 0.031, 0.8675, 0.1598], ["O", "18f", 0.0362, 0.1587, 0.388]], "relaxed_in": "r²SCAN", "starting_structure": "a calculated one from the Materials Cloud three-dimensional crystals database, as copied in the data set Massive Atomic Diversity"}, "values": {"lines_allowed_by_symmetry": 30, "strongest_line_cm-1": 360, "strongest_line_percent_of_area": 24, "strongest_line_efficiency_1e-9_per_cm_per_sr": 35, "total_efficiency_1e-9_per_cm_per_sr": 150, "lines": [{"frequency_cm-1": 94, "symmetry": "Ag", "area_percent_of_strongest": 1, "kinetic_energy_and_motion": "Sr 96%"}, {"frequency_cm-1": 95, "symmetry": "Eg", "area_percent_of_strongest": 8, "kinetic_energy_and_motion": "Sr 93%"}, {"frequency_cm-1": 99, "symmetry": "Ag", "area_percent_of_strongest": 3, "kinetic_energy_and_motion": "Sr 70%, O 29%"}, {"frequency_cm-1": 133, "symmetry": "Eg", "area_percent_of_strongest": 5, "kinetic_energy_and_motion": "Sr 92%"}, {"frequency_cm-1": 140, "symmetry": "Ag", "area_percent_of_strongest": 16, "kinetic_energy_and_motion": "O 65%, Sr 25%; shifts BO₃ groups"}, {"frequency_cm-1": 146, "symmetry": "Ag", "area_percent_of_strongest": 3, "kinetic_energy_and_motion": "Sr 76%, O 22%"}, {"frequency_cm-1": 168, "symmetry": "Eg", "area_percent_of_strongest": 9, "kinetic_energy_and_motion": "Sr 83%, O 15%"}, {"frequency_cm-1": 181, "symmetry": "Eg", "area_percent_of_strongest": 11, "kinetic_energy_and_motion": "O 78%; shifts BO₃ groups"}, {"frequency_cm-1": 201, "symmetry": "Ag", "area_percent_of_strongest": 2, "kinetic_energy_and_motion": "O 77%, Sr 20%; turns BO₃ groups"}, {"frequency_cm-1": 209, "symmetry": "Eg", "area_percent_of_strongest": 15, "kinetic_energy_and_motion": "O 83%; turns BO₃ groups"}, {"frequency_cm-1": 234, "symmetry": "Ag", "area_percent_of_strongest": 3, "kinetic_energy_and_motion": "O 84%"}, {"frequency_cm-1": 244, "symmetry": "Eg", "area_percent_of_strongest": 15, "kinetic_energy_and_motion": "O 87%; turns BO₃ groups"}, {"frequency_cm-1": 267, "symmetry": "Ag", "area_percent_of_strongest": 3, "kinetic_energy_and_motion": "O 80%; shifts BO₃ groups"}, {"frequency_cm-1": 274, "symmetry": "Eg", "area_percent_of_strongest": 17, "kinetic_energy_and_motion": "O 89%"}, {"frequency_cm-1": 289, "symmetry": "Eg", "area_percent_of_strongest": 21, "kinetic_energy_and_motion": "O 86%"}, {"frequency_cm-1": 321, "symmetry": "Eg", "area_percent_of_strongest": 17, "kinetic_energy_and_motion": "O 92%; turns BO₃ groups"}, {"frequency_cm-1": 357, "symmetry": "Ag", "area_percent_of_strongest": 2, "kinetic_energy_and_motion": "O 88%; turns BO₃ groups"}, {"frequency_cm-1": 360, "symmetry": "Ag", "area_percent_of_strongest": 100, "kinetic_energy_and_motion": "O 91%"}, {"frequency_cm-1": 582, "symmetry": "Eg", "area_percent_of_strongest": 1, "kinetic_energy_and_motion": "O 92%; bends BO₃ groups"}, {"frequency_cm-1": 583, "symmetry": "Ag", "area_percent_of_strongest": 20, "kinetic_energy_and_motion": "O 93%; bends BO₃ groups"}, {"frequency_cm-1": 623, "symmetry": "Eg", "area_percent_of_strongest": 5, "kinetic_energy_and_motion": "O 89%; bends BO₃ groups"}, {"frequency_cm-1": 627, "symmetry": "Ag", "area_percent_of_strongest": 69, "kinetic_energy_and_motion": "O 85%, B 15%; bends BO₃ groups"}, {"frequency_cm-1": 750, "symmetry": "Eg", "area_percent_of_strongest": 6, "kinetic_energy_and_motion": "B 77%, O 23%; bends BO₃ groups"}, {"frequency_cm-1": 754, "symmetry": "Ag", "area_percent_of_strongest": 11, "kinetic_energy_and_motion": "B 75%, O 25%; bends BO₃ groups"}, {"frequency_cm-1": 930, "symmetry": "Eg", "area_percent_of_strongest": 2, "kinetic_energy_and_motion": "O 98%; stretches B–O symmetrically"}, {"frequency_cm-1": 949, "symmetry": "Ag", "area_percent_of_strongest": 14, "kinetic_energy_and_motion": "O 100%; stretches B–O symmetrically"}, {"frequency_cm-1": 1165, "symmetry": "Eg", "area_percent_of_strongest": 2, "kinetic_energy_and_motion": "B 73%, O 27%; stretches B–O antisymmetrically"}, {"frequency_cm-1": 1269, "symmetry": "Ag", "area_percent_of_strongest": 39, "kinetic_energy_and_motion": "B 69%, O 31%; stretches B–O antisymmetrically"}, {"frequency_cm-1": 1331, "symmetry": "Eg", "area_percent_of_strongest": 3, "kinetic_energy_and_motion": "B 73%, O 27%; stretches B–O antisymmetrically"}, {"frequency_cm-1": 1334, "symmetry": "Ag", "area_percent_of_strongest": "<1", "kinetic_energy_and_motion": "B 74%, O 26%; stretches B–O antisymmetrically"}], "optical_modes_by_where_symmetry_allows_them": {"Raman": "15Ag + 15Eg", "infrared": "16Au + 16Eu"}, "mean_electronic_permittivity": 3.01}, "ground_state": {"method": "r²SCAN", "program": "dft", "energy_above_hull_meV_per_atom": 0, "magnetic_order": "none"}, "notes_on_the_results": {"notes": ["The line at 627 cm⁻¹ is 69% as strong as the strongest, so the calculation's error could make them change places.", "In the vibration at 360 cm⁻¹, with the largest move of an atom taken as 0.1 Å, the first-order changes of length include −0.01 to +0.02 Å for B–O (1.36 to 1.41 Å long, and changing most at 1.41), +0.07 Å for Sn–O (2.05 Å long), −0.04 Å for Ca–O (2.36 Å long) and −0.07 to +0.06 Å for Sr–O (2.50 to 2.83 Å long, and changing most at 2.53).", "For the three strongest lines, the sites with at least 15% of the kinetic energy are: O3 (40%) and O1 (36%) in the Ag line at 360 cm⁻¹; O2 (29%), O3 (28%), O1 (27%) and B (15%) in the Ag line at 627 cm⁻¹; B (69%) and O3 (16%) in the Ag line at 1269 cm⁻¹. An element's sites are numbered in the structure's order.", "A separate calculation of its harmonic spectrum, by frozen waves, found no imaginary mode at its own wavevectors."]}, "run_times": {"this_property": ["r²SCAN DFPT Γ-point phonons, permittivity and Born charges with their ground state (32 atoms, 3×3×3 k-mesh, further k-points of its own for the field's response): 58 s on 16 vCPUs (AMD EPYC).", "r²SCAN DFPT Raman tensors and χ⁽²⁾ with their ground state (32 atoms, 2×2×2 k-mesh, 3×3×3 k-mesh for the density and further k-points of its own for the field's response): 76 s on 16 vCPUs (AMD EPYC).", "Together these used 36 vCPU-minutes."]}}